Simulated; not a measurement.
{"formula": "C2H6N4NaO4P", "space_group": "C2/c", "property": "spin–orbit splittings at the band edges", "method": {"name": "r²SCAN with spin–orbit coupling", "program": "dft", "known_error": "In our tests on 11 semiconductors with no atom heavier than tellurium, r²SCAN's split-off energies were typically 5% under the measured ones (in Carrier and Wei, arXiv:cond-mat/0403409), while its gaps are usually too narrow, and its spin splittings have had only one test against measurement (Sakano et al., arXiv:1205.3005)."}, "notes": ["The bands, and so the gap, were made self-consistent with spin–orbit coupling, with no atom moved.", "The crystal has an inversion, which with time reversal keeps every level twofold, so no band's spins are split.", "Coordinates of k are in the reciprocal axes of the conventional cell.", "The remaining notes are on the crystal's structure and ground state.", "The gap in r²SCAN+rVV10 is typically 20 to 30% too narrow, by our tests."], "values": {"r²SCAN_gap_without_the_coupling_eV": 5.42, "r²SCAN_gap_with_the_coupling_eV": 5.42, "valence_top_at": "zone-boundary point k = (0, 1, 0)", "conduction_bottom_at": "zone-boundary point k = (0, 1, 0)", "valence_spin_splitting_meV": 0, "valence_spin_splitting_coefficient_α_eV_Å": 0, "conduction_spin_splitting_meV": 0, "conduction_spin_splitting_coefficient_α_eV_Å": 0}, "structure": {"cell": {"a": 8.87, "b": 11.625, "c": 6.766, "beta": 103.74}, "sites": [["Na", "4a", 0, 0, 0], ["C", "8f", 0.2068, 0.403, 0.1336], ["P", "4e", 0, 0.2545, 0.25], ["O", "8f", 0.0204, 0.1937, 0.4485], ["O", "8f", 0.1949, 0.0183, 0.816], ["N", "8f", 0.1457, 0.3758, 0.9388], ["N", "8f", 0.1562, 0.3427, 0.2796], ["H", "8f", 0.0852, 0.3012, 0.9098], ["H", "8f", 0.1931, 0.4138, 0.8329], ["H", "8f", 0.2187, 0.3598, 0.4227]], "relaxed_in": "r²SCAN+rVV10", "starting_structure": "a calculated one from the Materials Project"}, "ground_state": {"method": "r²SCAN+rVV10", "program": "dft", "energy_above_hull_meV_per_atom": 38, "magnetic_order": "none"}, "notes_on_the_results": {"notes": ["Without the coupling, neither edge is a threefold level that lies clear of the other bands, so no split-off energy is given."]}, "run_times": {"this_property": ["r²SCAN single point (36 atoms, 30 k-points): 18 s on 4 vCPUs (AMD EPYC).", "r²SCAN single point (36 atoms, 135 k-points): 10 s on 16 vCPUs (AMD EPYC).", "r²SCAN single point with band energies, 2 runs (36 atoms, 30 k-points): 7 s (bands at 13 k-points) and 12 s (bands at 74 k-points) on 16 vCPUs (AMD EPYC).", "r²SCAN+SOC single point with band energies (36 atoms, 30 k-points, with a search for the band edges over many further k-points): 22 s on 16 vCPUs (AMD EPYC).", "Together these used 15 vCPU-minutes."]}}